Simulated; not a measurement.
{"formula": "LiGaO2", "space_group": "Pna2_1", "property": "the electronic and static permittivities, Born charges and optical vibrations at Γ", "method": {"name": "the dielectric response, starting from the crystal as relaxed in PBE", "program": "our DFT code", "run_in": "PBE", "as_run": ["Our DFT code calculated the response to a field and the vibrations at Γ by perturbation theory in PBE, for the relaxed crystal."], "by_quantity": ["birefringence: PBE, of the electrons alone, at long wavelengths; in size", "refractive index: PBE, of the electrons alone, at long wavelengths"], "in_general": "Perturbation theory gives the electronic permittivity and, except in most magnets, the Born charges. Where it can't take the ground state's functional, another stands in. Harmonic vibrations give the ions' part. Against measurements, r²SCAN's electronic permittivity was typically 5% off (HSE06's 2%), at worst 31% high or 66% low, and the top frequency 3%. Across 120 crystals, r²SCAN's static permittivity was typically 4% off below 20, and 21% above. Our DFT code gives the electrons' response and force constants. A repeat uses VASP. Our own scripts take slopes where runs give only forces or Berry phases, impose symmetry and sum rules, find the modes, and apply Gonze and Lee's formulas."}, "notes": ["Our DFT code calculated the response to a field and the vibrations at Γ by perturbation theory in PBE, for the relaxed crystal."], "structure": {"cell": {"a": 5.46, "b": 6.433, "c": 5.084}, "sites": [["Li", "4a", 0.0825, 0.1245, 0], ["Ga", "4a", 0.0817, 0.6261, -0.004], ["O", "4a", 0.0699, 0.6136, 0.6268], ["O", "4a", 0.0919, 0.1371, 0.6058]], "relaxed_in": "PBE", "starting_structure": "a measured one from the Crystallography Open Database"}, "values": {"electronic_permittivity": 3.33, "static_permittivity": 7.3, "refractive_index": 1.826, "birefringence": 0.038, "lowest_optical_vibration_at_Γ_in_cm⁻¹": 123, "highest_vibration_at_Γ_without_the_longitudinal_shift_in_cm⁻¹": 670, "highest_vibration_at_Γ_with_the_longitudinal_shift_in_cm⁻¹": 730}, "notes_on_the_results": {"notes": ["Electronic permittivity ε∞, with the ions held: 3.38 along a, 3.24 along b and 3.37 along c, with a mean of 3.33. Well below the gap and above the vibrations, the mean gives a refractive index of 1.826, and the birefringence is 0.038.", "Born charges in e, as means over directions: Li +1.03, Ga +2.67, O1 −1.85 (principal values −2.45, −1.67 and −1.43), O2 −1.86 (principal values −2.44, −1.67 and −1.45). For a shift and a field along c they are +1.04, +2.74, −2.25 and −1.53.", "Static permittivity, with the ions free and the cell held: 7.33 along a, 6.72 along b and 7.87 along c, with a mean of 7.31. Of the 3.97 that the ions add to the mean, 0.60 comes from the vibration at 489 cm⁻¹ (kinetic energy 77% O and 20% Ga), 0.49 from that at 379 cm⁻¹ (84% Li and 13% O) and 0.49 from that at 392 cm⁻¹ (71% Li and 27% O). The lowest vibration that adds 0.1 or more is at 283 cm⁻¹ (70% O and 21% Ga), and adds 0.18. The polar vibrations' mean frequency, weighted by what each adds and taken over inverse squares, is 404 cm⁻¹. That leaves out those under 283 cm⁻¹, which together add only 0.08.", "Optical vibrations at Γ, without the longitudinal shift, run from 123 to 670 cm⁻¹, and number 45. The lowest one's kinetic energy is 81% Ga and 18% O, and the highest one's 91% O. With the field that a long polar wave brings, the highest frequency in any direction is 730 cm⁻¹, and that vibration's kinetic energy is 78% O and 14% Ga."]}, "run_times": {"this_calculation": ["Our DFT code, PBE DFPT Γ-point phonons, permittivity and Born charges with their ground state (16 atoms, 54 k-points, 96-point k-mesh for the field's response in a reduced basis): 2.7 min on 16 vCPUs (AMD EPYC)."]}}